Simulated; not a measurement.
{"formula": "Li3IrO4", "space_group": "C2/m", "property": "electric field gradients and quadrupole couplings", "method": {"name": "r²SCAN", "program": "dft", "known_error": "These runs use the DFT code's usual PAW data, as the ground state did."}, "notes": ["The gradients are for atoms at rest. Vzz is the tensor's principal value of largest size. A coupling is the size of eQVzz/h, for the isotope's tabulated quadrupole moment Q (Stone, IAEA, INDC(NDS)-0833, 2021). A site's number counts its element's sites in the structure's order.", "Spin–orbit coupling is left out, which can move the gradients at and beside Ir. In our tests it moved some heavy elements' by next to nothing, and Bi's in Bi₂Se₃ by over half.", "The gradients are those of the magnetic state, whose order, uneven filling of the orbitals or slight distortion can give a site a gradient or an asymmetry that the structure's symmetry forbids. Where it makes a site's atoms differ, the largest is given. An NQR line leaves out the hyperfine field of that order, which would split it.", "The gradient at Ir depends on how its open d shell is filled, which spin–orbit coupling, left out here, can change. In our tests on four salts of Fe with nearly degenerate d orbitals, the splittings were mostly 1.6 to 3 times too large.", "The remaining notes are on the crystal's structure and ground state.", "The magnetic orders were compared without spin–orbit coupling, which is strong on Ir, and can change which is lowest.", "r²SCAN can choose the wrong magnetic order, or give one to a crystal that really has none."], "caution": "The crystal's structure or ground state is in some doubt; see the notes after the results.", "values": {"sites": {"Li1": {"Vzz_1e21_V_per_m2": -0.05, "asymmetry": 0.68, "isotope": "7Li", "quadrupole_coupling_size_MHz": 0.049, "highest_NQR_line_MHz": 0.026}, "Li2": {"Vzz_1e21_V_per_m2": -0.086, "asymmetry": 0.77, "isotope": "7Li", "quadrupole_coupling_size_MHz": 0.083, "highest_NQR_line_MHz": 0.046}, "Ir": {"Vzz_1e21_V_per_m2": 7.04, "asymmetry": 0.67, "Vzz_axis": "at 89° to its shortest bond (to O)", "isotope": "191Ir", "quadrupole_coupling_size_MHz": 139, "highest_NQR_line_MHz": 74.4}, "O1": {"Vzz_1e21_V_per_m2": -8.88, "asymmetry": 0.71, "isotope": "17O", "quadrupole_coupling_size_MHz": 5.5, "highest_NQR_line_MHz": 1.53}, "O2": {"Vzz_1e21_V_per_m2": 4.59, "asymmetry": 0.08, "isotope": "17O", "quadrupole_coupling_size_MHz": 2.84, "highest_NQR_line_MHz": 0.851}}}, "structure": {"cell": {"a": 9.665, "b": 3.058, "c": 4.986, "beta": 102.65}, "sites": [["Li", "2a", 0, 0, 0], ["Li", "4i", 0.2516, 0, 0.7712], ["Ir", "2d", 0, 0.5, 0.5], ["O", "4i", 0.1128, 0, 0.3917], ["O", "4i", 0.38, 0, 0.1434]], "relaxed_in": "r²SCAN", "starting_structure": "a calculated one from the Open Quantum Materials Database"}, "ground_state": {"method": "r²SCAN", "program": "dft", "energy_above_hull_meV_per_atom": 0, "magnetic_order": "antiferromagnetic"}, "notes_on_the_results": {"notes": ["By Löwdin's projections in the DFT code, Ir's d orbitals hold 6.82 electrons, and dxy + dx²−y² − (dxz + dyz)/2 − dz² is −0.32, with z along the axis of Vzz. These counts move charge from anions to cations, so they compare only between sites with like neighbours, and to about 0.03 electron. A positive imbalance makes Vzz more positive, but uneven p orbitals, which aren't counted, often outweigh it.", "The gradient at Ir is less sure than the known error says.", "The remaining notes are on the crystal's structure and ground state.", "Without a U, the gap in r²SCAN of a compound with moments on an open d shell can be several times too narrow.", "By the formula's charges, its Ir has four 5d electrons, and in an octahedron spin–orbit coupling usually leaves such an ion with no moment (J = 0). So the real crystal may well have no moments on Ir, and no order of them. In our tests K₂OsBr₆ and Ba₂YIrO₆ kept their moments even with the coupling, though both are really non-magnetic (Warzanowski et al., doi:10.1103/PhysRevB.108.125120, 2023; and Hammerath et al., arXiv:1707.06027, 2017).", "We don't give the band gap with spin–orbit coupling, which is in doubt."]}, "run_times": {"this_property": ["r²SCAN single point with electric field gradients (32 atoms, 144 k-points, spin-polarised): 78 s on 16 vCPUs (Intel Xeon).", "r²SCAN single point (32 atoms, 144 k-points, spin-polarised): 85 s on 16 vCPUs (Intel Xeon).", "Together these used 43 vCPU-minutes."]}}